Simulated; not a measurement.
{"formula": "BiPO4", "space_group": "P2_1/c", "property": "phonon spectrum", "method": {"name": "harmonic phonons by finite displacements in r²SCAN", "program": "The DFT code for the forces and phonopy 4.13 for the interpolation, with our own scripts for the force constants and sums", "known_error": "In our tests of r²SCAN on insulators without moments, the highest optical frequency at Γ, without any longitudinal shift, was typically 1.3% from the measured one (91 crystals) and the entropy at 298 K 1.2% (62), with nine in ten within about 6 and 4%, but one soft polar mode was 30% too low."}, "notes": ["The force constants are from frozen waves at 8 distinct wavevectors, on a superlattice that is at least 12 Å across.", "The LO–TO splitting is from Born charges and ε∞ found by perturbation theory with r²SCAN.", "The optical frequencies at Γ are without the shift of the longitudinal modes.", "The sums over the modes are given whether or not the crystal survives to each temperature, and leave out anharmonicity and thermal expansion.", "An instability between the calculated wavevectors could be missed, as could a weak one to a uniform strain.", "The Debye temperature is that of a Debye spectrum with the same mean frequency, and can lie far from the usual one, which rests on the sound waves.", "The dispersion's lines are in the reciprocal axes of the conventional cell, and run from Γ up to the wave that doubles the primitive cell. A point with * is interpolated, which is least sure for the lowest branches, and can make a real mode imaginary. At ζ = 0 the longitudinal modes have their shift for that direction.", "Wavevectors q are in the reciprocal axes of the conventional cell.", "The vibrations are calculated without spin–orbit coupling, which can shift them with such heavy atoms.", "The remaining notes are on the crystal's structure and ground state.", "With spin–orbit coupling a gap in r²SCAN is usually too narrow, so it needn't be nearer the real one than the gap without."], "structure": {"cell": {"a": 6.486, "b": 6.966, "c": 8.172, "beta": 126.43}, "sites": [["Bi", "4e", 0.1979, 0.1429, 0.2858], ["P", "4e", 0.315, 0.6623, 0.2018], ["O", "4e", 0.1418, 0.6577, 0.6233], ["O", "4e", 0.1814, 0.5067, 0.2393], ["O", "4e", 0.3542, 0.6014, 0.0376], ["O", "4e", 0.4072, 0.2042, 0.1155]], "relaxed_in": "r²SCAN", "starting_structure": "a calculated one from the Materials Project"}, "values": {"has_imaginary_modes": false, "highest_frequency_cm-1": 1154, "optical_frequencies_at_gamma_cm-1": [52, 60, 63, 64, 72, 86, 89, 98, 100, 101, 102, 130, 136, 147, 156, 165, 167, 174, 176, 176, 178, 186, 195, 206, 208, 220, 225, 228, 237, 255, 262, 274, 282, 372, 382, 384, 401, 455, 467, 482, 487, 519, 519, 537, 547, 550, 552, 558, 565, 586, 591, 596, 601, 918, 930, 931, 947, 947, 952, 968, 986, 988, 993, 995, 1017, 1044, 1049, 1058, 1068], "highest_longitudinal_frequency_at_gamma_cm-1": 1154, "frequencies_at_zone_boundary_cm-1": {"q = (1/2, 0, 0)": [42, 43, 45, 62, 64, 73, 74, 91, 103, 103, 108, 124, 127, 130, 131, 143, 153, 159, 164, 168, 182, 193, 204, 210, 214, 216, 226, 227, 240, 247, 249, 256, 273, 275, 278, 293, 361, 373, 384, 399, 435, 446, 447, 449, 516, 518, 531, 544, 548, 552, 555, 559, 612, 616, 621, 625, 912, 932, 933, 948, 953, 954, 955, 979, 996, 999, 1007, 1009, 1059, 1062, 1080, 1148], "q = (1/2, 1/2, 0)": [42, 42, 53, 53, 72, 72, 76, 76, 106, 106, 124, 124, 142, 142, 149, 149, 157, 157, 184, 184, 189, 189, 204, 204, 216, 216, 228, 228, 246, 246, 261, 261, 266, 266, 293, 293, 374, 374, 386, 386, 432, 432, 447, 447, 525, 525, 534, 534, 551, 551, 552, 552, 613, 613, 621, 621, 917, 917, 948, 948, 954, 954, 960, 960, 993, 993, 1035, 1035, 1058, 1058, 1111, 1111], "q = (0, 1/2, 1/2)": [45, 45, 47, 47, 62, 62, 72, 72, 107, 107, 117, 117, 123, 123, 137, 137, 164, 164, 176, 176, 183, 183, 197, 197, 206, 206, 206, 206, 218, 218, 248, 248, 260, 260, 270, 270, 382, 382, 386, 386, 470, 470, 476, 476, 528, 528, 534, 534, 557, 557, 564, 564, 592, 592, 594, 594, 924, 924, 937, 937, 951, 951, 968, 968, 996, 996, 1039, 1039, 1065, 1065, 1075, 1075], "q = (0, 1/2, 0)": [46, 46, 54, 54, 70, 70, 85, 85, 91, 91, 103, 103, 117, 117, 133, 133, 162, 162, 165, 165, 180, 180, 182, 182, 199, 199, 208, 208, 231, 231, 249, 249, 270, 270, 282, 282, 369, 369, 400, 400, 467, 467, 479, 479, 531, 531, 540, 540, 551, 551, 560, 560, 589, 589, 599, 599, 922, 922, 945, 945, 960, 960, 964, 964, 1001, 1001, 1025, 1025, 1046, 1046, 1097, 1097], "q = (1/2, 1/2, 1/2)": [47, 47, 60, 60, 69, 69, 80, 80, 115, 115, 121, 121, 131, 131, 132, 132, 154, 154, 158, 158, 183, 183, 200, 200, 212, 212, 233, 233, 238, 238, 265, 265, 278, 278, 298, 298, 368, 368, 394, 394, 440, 440, 440, 440, 530, 530, 536, 536, 546, 546, 555, 555, 618, 618, 623, 623, 924, 924, 941, 941, 952, 952, 971, 971, 1000, 1000, 1012, 1012, 1059, 1059, 1114, 1114], "q = (0, 0, 1/2)": [49, 49, 55, 55, 58, 58, 72, 72, 90, 90, 107, 107, 121, 121, 124, 124, 163, 163, 167, 167, 179, 179, 196, 196, 206, 206, 214, 214, 222, 222, 233, 233, 246, 246, 284, 284, 366, 366, 400, 400, 462, 462, 485, 485, 521, 521, 538, 538, 560, 560, 564, 564, 591, 591, 596, 596, 928, 928, 943, 943, 955, 955, 970, 970, 1002, 1002, 1019, 1019, 1039, 1039, 1088, 1088], "q = (1/2, 0, 1/2)": [51, 51, 57, 57, 66, 66, 82, 82, 103, 103, 117, 117, 126, 126, 134, 134, 148, 148, 161, 161, 169, 169, 192, 192, 219, 219, 234, 234, 236, 236, 254, 254, 273, 273, 298, 298, 375, 375, 391, 391, 441, 441, 449, 449, 516, 516, 542, 542, 551, 551, 554, 554, 619, 619, 624, 624, 925, 925, 943, 943, 960, 960, 980, 980, 991, 991, 996, 996, 1052, 1052, 1118, 1118]}, "dispersion_cm-1": {"(ζ, 0, 0)": {"ζ = 0": [0, 0, 0, 52, 60, 63, 73, 73, 86, 89, 98, 101, 102, 105, 130, 136, 154, 156, 167, 174, 176, 177, 178, 186, 194, 206, 208, 218, 225, 228, 237, 253, 255, 274, 282, 298, 372, 382, 384, 401, 455, 467, 482, 487, 519, 519, 542, 547, 550, 552, 558, 565, 591, 596, 601, 627, 918, 930, 931, 947, 947, 953, 968, 986, 988, 995, 1000, 1017, 1044, 1049, 1068, 1150], "ζ = 1/4*": [32, 36, 46, 58, 61, 73, 76, 80, 87, 92, 107, 111, 116, 127, 128, 134, 153, 158, 162, 169, 175, 192, 196, 200, 211, 211, 220, 222, 226, 238, 244, 248, 256, 275, 278, 295, 366, 375, 388, 401, 447, 457, 462, 467, 516, 518, 537, 543, 548, 554, 557, 561, 605, 606, 612, 627, 915, 931, 932, 947, 951, 952, 963, 983, 992, 997, 1005, 1013, 1053, 1054, 1074, 1148], "ζ = 1/2": [42, 43, 45, 62, 64, 73, 74, 91, 103, 103, 108, 124, 127, 130, 131, 143, 153, 159, 164, 168, 182, 193, 204, 210, 214, 216, 226, 227, 240, 247, 249, 256, 273, 275, 278, 293, 361, 373, 384, 399, 435, 446, 447, 449, 516, 518, 531, 544, 548, 552, 555, 559, 612, 616, 621, 625, 912, 932, 933, 948, 953, 954, 955, 979, 996, 999, 1007, 1009, 1059, 1062, 1080, 1148]}, "(0, ζ, 0)": {"ζ = 0": [0, 0, 0, 52, 63, 64, 68, 73, 88, 89, 98, 100, 102, 130, 136, 147, 156, 165, 167, 174, 174, 177, 178, 186, 195, 198, 206, 220, 225, 226, 237, 252, 262, 274, 276, 282, 372, 382, 384, 401, 455, 469, 482, 487, 519, 533, 537, 550, 551, 552, 558, 565, 586, 591, 596, 601, 918, 931, 935, 947, 952, 964, 968, 986, 988, 993, 1017, 1044, 1046, 1049, 1058, 1115], "ζ = 1/4*": [27, 32, 47, 61, 66, 70, 72, 79, 84, 90, 98, 99, 104, 139, 142, 145, 151, 157, 158, 170, 174, 175, 187, 187, 197, 203, 206, 216, 223, 232, 234, 261, 267, 268, 275, 285, 368, 376, 391, 403, 458, 472, 477, 485, 522, 536, 537, 547, 548, 556, 556, 563, 587, 590, 597, 600, 919, 927, 940, 945, 956, 962, 966, 976, 992, 1004, 1013, 1040, 1044, 1048, 1073, 1111], "ζ = 1/2": [46, 46, 54, 54, 70, 70, 85, 85, 91, 91, 103, 103, 117, 117, 133, 133, 162, 162, 165, 165, 180, 180, 182, 182, 199, 199, 208, 208, 231, 231, 249, 249, 270, 270, 282, 282, 369, 369, 400, 400, 467, 467, 479, 479, 531, 531, 540, 540, 551, 551, 560, 560, 589, 589, 599, 599, 922, 922, 945, 945, 960, 960, 964, 964, 1001, 1001, 1025, 1025, 1046, 1046, 1097, 1097]}, "(0, 0, ζ)": {"ζ = 0": [0, 0, 0, 52, 60, 63, 73, 86, 89, 91, 98, 101, 102, 130, 136, 146, 156, 165, 167, 174, 176, 177, 178, 186, 195, 206, 208, 212, 225, 228, 237, 244, 255, 274, 282, 282, 372, 382, 384, 401, 455, 467, 482, 487, 519, 519, 547, 550, 552, 555, 565, 571, 586, 591, 596, 601, 930, 931, 936, 947, 947, 960, 968, 986, 988, 995, 1017, 1027, 1044, 1049, 1068, 1089], "ζ = 1/4*": [25, 33, 52, 57, 61, 62, 67, 78, 84, 89, 106, 107, 108, 126, 130, 139, 154, 163, 169, 174, 176, 180, 190, 190, 200, 201, 211, 215, 223, 230, 234, 238, 241, 270, 282, 284, 364, 377, 390, 404, 457, 466, 483, 487, 519, 520, 541, 543, 559, 561, 562, 567, 585, 594, 595, 599, 929, 930, 939, 945, 949, 959, 968, 983, 992, 1000, 1014, 1026, 1041, 1045, 1077, 1090], "ζ = 1/2": [49, 49, 55, 55, 58, 58, 72, 72, 90, 90, 107, 107, 121, 121, 124, 124, 163, 163, 167, 167, 179, 179, 196, 196, 206, 206, 214, 214, 222, 222, 233, 233, 246, 246, 284, 284, 366, 366, 400, 400, 462, 462, 485, 485, 521, 521, 538, 538, 560, 560, 564, 564, 591, 591, 596, 596, 928, 928, 943, 943, 955, 955, 970, 970, 1002, 1002, 1019, 1019, 1039, 1039, 1088, 1088]}}, "density_of_states": {"bin_width_cm-1": 100, "percent_of_modes": [13, 20, 17, 5, 6, 12, 4, 0, 0, 14, 7, 1]}, "mean_frequency_cm-1": 442, "mean_frequency_by_element_cm-1": {"Bi": 90, "P": 627, "O": 484}, "debye_temperature_of_the_mean_frequency_K": 848, "widest_gap_cm-1": 277, "branch_groups": [{"branches": 36, "range_cm-1": [0, 304], "kinetic_energy_percent": {"O": 56, "Bi": 33, "P": 11}}, {"branches": 4, "range_cm-1": [361, 404], "kinetic_energy_percent": {"O": 98}}, {"branches": 4, "range_cm-1": [431, 487], "kinetic_energy_percent": {"O": 95}}, {"branches": 8, "range_cm-1": [515, 571], "kinetic_energy_percent": {"O": 77, "P": 22}}, {"branches": 4, "range_cm-1": [585, 635], "kinetic_energy_percent": {"O": 75, "P": 24}}, {"branches": 16, "range_cm-1": [912, 1154], "kinetic_energy_percent": {"O": 68, "P": 32}}], "zero_point_energy_meV_per_atom": 82.2, "vibrational_free_energy_meV_per_atom": {"50 K": 82, "100 K": 80, "200 K": 69, "298 K": 51, "600 K": -36, "1000 K": -203}, "vibrational_entropy_J_per_K_mol_atoms": {"50 K": 2.3, "100 K": 6.5, "200 K": 14.2, "298 K": 20.3, "600 K": 34.2, "1000 K": 45.9}, "isochoric_heat_capacity_J_per_K_mol_atoms": {"50 K": 4.0, "100 K": 8.4, "200 K": 13.8, "298 K": 17.1, "600 K": 21.9, "1000 K": 23.7}, "isochoric_specific_heat_at_298_K_J_per_g_K": 0.338, "mean_on_site_force_constant_N_per_m": {"Bi": 149, "P": 954, "O": 311}, "rms_displacement_along_one_axis_at_298_K_Å": {"Bi": 0.091, "P": 0.07, "O": 0.096}, "rms_displacement_along_one_axis_at_0_K_Å": {"Bi": 0.034, "P": 0.04, "O": 0.059}, "rms_displacement_by_axis_at_298_K_Å": {"Bi": {"a": 0.086, "b": 0.089, "c": 0.097}, "P": {"a": 0.067, "b": 0.07, "c": 0.069}, "O": {"a": 0.093, "b": 0.097, "c": 0.096}}}, "measured": ["Measured: highest zone-centre phonon 1076 cm⁻¹ (FTIR of powder).", "Measured: standard entropy 123 J/(mol K) (monoclinic).", "Measured: standard entropy 123 J/(mol K), or 20.5 J/(K·mol of atoms) (monoclinic)."], "ground_state": {"method": "r²SCAN", "program": "dft", "energy_above_hull_meV_per_atom": 0, "magnetic_order": "none"}, "notes_on_the_results": {"notes": ["The zone's boundary is listed only where a wave doubles the cell. The softest mode there has 97% of its kinetic energy on Bi, and moves the atoms mostly along c. Bi moves furthest.", "The remaining notes are on the crystal's structure and ground state.", "Without spin–orbit coupling, a wide gap in r²SCAN of an oxide of Bi is typically within about 10% of the measured edge of absorption."]}, "run_times": {"this_property": ["r²SCAN single point (24 atoms, 48 k-points): 25 s on 4 vCPUs (AMD EPYC).", "r²SCAN single point, 162 runs: from 7 s (24 atoms, 48 k-points) to 54 s (48 atoms, 24 k-points) on 16 vCPUs (AMD EPYC), summing to 78 min.", "r²SCAN DFPT permittivity and Born charges with their ground state (24 atoms, 36 k-points, further k-points of its own for the field's response): 30 s on 4 vCPUs (AMD EPYC).", "phonopy, phonon spectrum and thermal properties from given force constants (24 atoms): 8 s on 4 vCPUs (AMD EPYC).", "phonopy, phonon density of states from given force constants (24 atoms): 4 s on 4 vCPUs (AMD EPYC).", "phonopy, phonon dispersion from given force constants (24 atoms): 2 s on 4 vCPUs (AMD EPYC).", "Together these used 21 vCPU-hours."]}}